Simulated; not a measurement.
{"formula": "Ga2Te2BrCl", "space_group": "Cm", "property": "band gap", "method": {"name": "HSE06, without phonons or spin–orbit coupling, but for the values that name the coupling", "program": "dft", "known_error": "In our tests on 150 semiconductors to which it gave 1 to 4 eV, HSE06 missed the measured gap by 0.3 eV on average, and was up to about 1 eV too narrow in ionic ones."}, "notes": ["The change that spin–orbit coupling makes to the gap is from HSE06 made self-consistent with it.", "In our tests on 16 gaps under 4 eV, HSE06 with the coupling was 0.2 eV narrower than measured on average, and it can be 1 eV narrower in an ionic crystal.", "Coordinates of k are in the reciprocal axes of the conventional cell."], "caution": "The crystal's structure or ground state is in some doubt; see the notes after the results.", "structure": {"cell": {"a": 15, "b": 4.061, "c": 6.244, "beta": 93.28}, "sites": [["Ga", "2a", 0, 0, 0], ["Ga", "2a", 0.3279, 0, 0.0767], ["Te", "2a", 0.4928, 0, 0.2702], ["Te", "2a", 0.835, 0, 0.8069], ["Br", "2a", 0.1099, 0, 0.757], ["Cl", "2a", 0.2244, 0, 0.304]], "relaxed_in": "r²SCAN+rVV10", "starting_structure": "a calculated one from the Open Quantum Materials Database"}, "values": {"band_gap_eV": 1.84, "gap_type": "indirect", "valence_top_at": "Γ", "conduction_bottom_at": "zone-boundary point k = (0, 0, 0.5)", "least_direct_gap_eV": 2.04, "least_direct_gap_at": "zone-boundary point k = (0, 0, 0.5)", "band_gap_with_spin_orbit_eV": 1.61, "least_direct_gap_with_spin_orbit_eV": 1.91}, "ground_state": {"method": "r²SCAN+rVV10", "program": "dft", "energy_above_hull_meV_per_atom": 50, "band_gap_eV": 1.37, "band_gap_with_spin_orbit_eV": 1.15, "magnetic_order": "none"}, "notes_on_the_results": {"notes": ["The remaining notes are on the crystal's structure and ground state.", "The crystal's relaxation moved far from the starting structure."]}, "run_times": {"this_property": ["HSE06 single point with band energies, 2 runs (6 atoms): 15 s (25 k-points, bands at 1 k-point) and 29 s (100 k-points, bands at 2 k-points) on 16 vCPUs (Intel Xeon).", "HSE06+SOC single point with band energies (6 atoms, 25 k-points, bands at 1 k-point): 79 s on 16 vCPUs (Intel Xeon).", "Together these used 33 vCPU-minutes."]}}